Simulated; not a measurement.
{"formula": "CdS", "space_group": "F-43m", "property": "a dopant's or impurity's charge states, levels and formation energy", "of": {"defect": "interstitial Mn"}, "series": ["Guests between the atoms in CdS (F-43m)", "Mn between the atoms in different crystals"], "results": {"r²SCAN": {"method": {"name": "r²SCAN supercell at one k-point, searched from several starting structures in PBEsol, corrected for its size, and set against HSE06's band edges, with the energies of the states that are stable or nearly so from a larger supercell of 128 atoms", "program": "VASP 6.6.1 for the supercells and the alignment of the band edges, and our DFT code for the host's permittivities, gap in HSE06 and competing phases, with our own scripts for the search, the relaxations and the size correction", "known_error": "As it's run here, against 10 measured levels of interstitials (all in Si or Ge), this method was 0.08 eV off on average, or 7% of the gap (18% at worst), where guessing mid-gap is 27% off. Any that it didn't find in the gap (2) count as at its edge. That passed our mark. The tests of the method as it's run here weren't blind: the calculation, and our rules for which values count, were refined after results on those cases had been seen, though nothing was fitted to them. Formation energies were checked only for 8 interstitial 3d metals in Si, and were 0.43 eV (16%) from measured ones on average, and mostly too low.", "formation_energies": "They are VASP's, all lowered by 0.05 eV, which is our DFT code's difference from it on single points at a charge of +2, each with its own elements. That is because VASP's PAW files here are lighter."}, "values": {"host_band_gap_in_HSE06_eV": 2.11, "stable_charges": [2, 1], "further_charges_may_be_stable": true, "transition_levels": [{"charges": "+2/+1", "above_valence_band_eV": null, "below_conduction_band_eV": null}], "formation_energy_with_fermi_level_at_valence_band_top_eV": {"+2": -1.99, "+1": null}, "formation_energy_with_fermi_level_in_mid_gap_eV": 0.12, "growth_for_these_energies": {"favours_the_defect": "most", "chemical_potentials_from_elements_at_0_K_eV": {"Mn": -0.77}, "in_equilibrium_with": ["elemental Cd", "solid MnS from the Materials Project"]}, "unpaired_electrons": {"+2": 5}}, "bader_charges": {"method": "Bader's partition of r²SCAN's density in our DFT code, on VASP's structures and spins, in units of e. They are usually much smaller than formal charges.", "by_the_cell's_charge": {"+2": {"guest": 1.17, "nearest_neighbours": [{"element": "S", "count": 4, "mean_charge": -1.01, "in_the_perfect_crystal": -0.94}]}}}, "second_code": {"method": "Our DFT code repeated the stable states in r²SCAN as single points on VASP's structures and spins, with its own PAW files and its own energies of the elements. It then searched each for a lower electronic state, with the spin free and the atoms held. The structures, the band edges, any change in a larger supercell and any hydrogen-like estimate are taken from the first calculation, so those aren't checked.", "formation_energy_from_the_elements_in_mid_gap": {"VASP_eV": -0.6, "dft_eV": -0.65, "difference_as_percent": -9.0}, "search_by_charge": {"+2": "It found no state more than 0.05 eV lower."}}}, "HSE06": {"method": {"name": "HSE06 supercell at one k-point, with the atoms relaxed from where r²SCAN left them after a search in PBEsol, and corrected for its size, with r²SCAN's changes of energy in a larger supercell of 128 atoms", "program": "Our DFT code, after the semilocal runs in VASP 6.6.1, with our own scripts for the search, the relaxations and the size correction", "known_error": "As it's run here, against 9 measured levels of interstitials (all in Si or Ge), this method was 0.13 eV off on average, or 12% of the gap (28% at worst), where guessing mid-gap is 26% off. Any that it didn't find in the gap (2) count as at its edge. That missed our pass mark, since it lacked over a fifth of the levels. It gave no value for 1 more. The tests of the method as it's run here weren't blind: the calculation, and our rules for which values count, were refined after results on those cases had been seen, though nothing was fitted to them."}, "values": {"host_band_gap_eV": 2.11, "stable_charges": null, "transition_levels": [{"charges": "+2/+1", "above_valence_band_eV": null, "below_conduction_band_eV": null}, {"charges": "+1/0", "above_valence_band_eV": null, "below_conduction_band_eV": null}]}}, "DD-RSH-CAM": {"method": {"name": "DD-RSH-CAM supercell at one k-point, with the atoms relaxed from where r²SCAN left them after a search in PBEsol, and corrected for its size, with r²SCAN's changes of energy in a larger supercell of 128 atoms", "program": "Our DFT code, after the semilocal runs in VASP 6.6.1, with our own scripts for the search, the relaxations and the size correction", "known_error": "As it's run here, against 9 measured levels of interstitials (all in Si or Ge), this method was 0.23 eV off on average, or 20% of the gap (54% at worst), and mostly too high, where guessing mid-gap is 26% off. Any that it didn't find in the gap (2) count as at its edge. That missed our pass mark, since it lacked over a fifth of the levels. It gave no value for 1 more. The tests of the method as it's run here weren't blind: the calculation, and our rules for which values count, were refined after results on those cases had been seen, though nothing was fitted to them."}, "values": {"host_band_gap_eV": 2.68, "stable_charges": null, "transition_levels": [{"charges": "+2/+1", "above_valence_band_eV": null, "below_conduction_band_eV": null}, {"charges": "+1/0", "above_valence_band_eV": null, "below_conduction_band_eV": null}]}}}, "agreement": "This defect has settled charges or levels only in r²SCAN, so no other functional confirms them.", "formation_energy_from_the_elements_in_mid_gap": {"about": "The guest comes from its element at 0 K, and any atom that it replaces returns to its own, so no compound limits their chemical potentials. The Fermi level is in the middle of HSE06's gap, and each method has its own lowest charge there. The elements have r²SCAN's structures and magnetic orders in each method, but for weak moments and moves worth under 0.05 eV, and any change that r²SCAN found in a larger supercell is added in each. Unless it's noted otherwise, the r²SCAN and rev-vdW-DF2 values are VASP's, shifted by our DFT code's difference from it on single points in r²SCAN. The HSE06 value comes from the same code and supercells as its levels, with no dispersion forces. The rev-vdW-DF2 value comes from single points in VASP on r²SCAN's structures and spins, at each charge within 0.5 eV of the lowest in r²SCAN. HSE06's and rev-vdW-DF2's formation energies haven't been checked against measurements.", "r²SCAN": {"program": "VASP, shifted towards our DFT code", "charge": 2, "energy_eV": -0.65}, "HSE06": {"no_value": "It isn't settled in this method."}, "rev-vdW-DF2": {"program": "VASP, shifted towards our DFT code", "charge": 2, "energy_eV": 0.2}, "agreement": {"on_the_sign": "they disagree", "spread_eV": 0.85, "spread_as_percent_of_the_mean_size": 200}}, "explaining_quantities": {"about": "These are for the first supercell, and the charges that came out stable, except those whose energy is only an estimate. Each functional relaxes from the last one's structure, and stops once it's predicted to gain under 8 meV more (16 in r²SCAN, after its first step), so distances may be a few hundredths of an Å off its own minimum, or still the last one's. One k-point can split bonds that should be equal, by as much as 6% for a soft centre in a narrow gap, and so a splitting of that size doesn't show a real distortion. A guest's move off its site may be false too. Orbitals are Kohn–Sham ones at the supercell's one k-point, which misses the band edges, and count from that functional's own valence-band top with no correction for the cell's charge, so they aren't transition levels. The nearest atoms needn't all be bonded.", "host_band_edges_on_r²SCAN's_structure_with_the_mean_potentials_aligned": {"r²SCAN": {"valence_band_top_eV": 0.0, "conduction_band_bottom_eV": 1.53}, "HSE06": {"valence_band_top_eV": -0.39, "conduction_band_bottom_eV": 1.72}}, "host_static_permittivity_in_r²SCAN_principal_values": [9.1, 9.1, 9.1], "r²SCAN": {"moments_and_shares": "within VASP's atomic spheres", "by_charge": {"+2": {"nearest_atoms_Å": {"S": [2.44, 2.44, 2.45, 2.45]}, "largest_move_of_a_host_atom_Å": 0.21, "the_cell's_moment_μB": 5, "moment_on_the_guest_μB": 4.3, "highest_filled_orbital": {"eV": -0.1, "percent_on_the_guest": 6}, "lowest_empty_orbital": {"eV": 2.24, "percent_on_the_guest": 13}}}}, "HSE06": {"moments_and_shares": "Hirshfeld's and Voronoi's, in our DFT code", "by_charge": {"+2": {"is_settled": false, "no_atom_moved_in_this_functional": true, "nearest_atoms_Å": {"S": [2.44, 2.44, 2.45, 2.45]}, "largest_move_of_a_host_atom_Å": 0.21, "the_cell's_moment_μB": 5, "moment_on_the_guest_μB": 4.44, "highest_filled_orbital": {"eV": -0.15, "percent_on_the_guest": 1}, "lowest_empty_orbital": {"eV": 2.87, "percent_on_the_guest": 3}}}}, "DD-RSH-CAM": {"moments_and_shares": "Hirshfeld's and Voronoi's, in our DFT code", "by_charge": {"+2": {"is_settled": false, "nearest_atoms_Å": {"S": [2.46, 2.46, 2.47, 2.47]}, "largest_move_of_a_host_atom_Å": 0.22, "the_cell's_moment_μB": 5, "moment_on_the_guest_μB": 4.6, "highest_filled_orbital": {"eV": -0.18, "percent_on_the_guest": 0}, "lowest_empty_orbital": {"eV": 3.47, "percent_on_the_guest": 3}}}}}, "structure": {"host": {"relaxed_in": "r²SCAN", "relaxed_by": "our DFT code", "cell": {"a": 5.878}, "sites": [["Cd", "4a", 0, 0, 0], ["S", "4c", 0.25, 0.25, 0.25]], "starting_structure": "a measured one from the Crystallography Open Database"}, "defect_in_r²SCAN": {"supercell_vectors_Å": [[-8.816, 0.0, 8.816], [0.0, 8.816, 8.816], [-8.816, 8.816, 0.0]], "the_16_nearest_atoms_from_the_guest_by_charge_Å": {"+2": [["S", 1.41, 1.4, -1.41], ["S", -1.41, 1.4, 1.42], ["S", -1.41, -1.43, -1.4], ["S", 1.41, -1.43, 1.41], ["Cd", 0.0, 3.13, 0.0], ["Cd", 0.0, 0.0, -3.14], ["Cd", -0.01, -0.01, 3.14], ["Cd", -3.14, 0.0, 0.01], ["Cd", 3.14, 0.0, -0.01], ["Cd", 0.0, -3.15, 0.0], ["S", -1.5, 4.41, -1.5], ["S", 1.5, 4.41, 1.5], ["S", -4.43, 1.48, -1.5], ["S", -1.5, 1.48, -4.43], ["S", 1.5, 1.47, 4.43], ["S", 4.43, 1.47, 1.5]]}}}, "notes": {"on all the methods": ["Charges from +3 to +1 were calculated, in a supercell of 54 atoms whose images lie 12.5 Å apart. There, at one mean-value k-point, away from Γ, VASP relaxed 50 defect structures with PBEsol, and then, with r²SCAN, the best at each charge that the defect held. A relaxation stops, often at its first step in the second functional, once it is predicted to gain under 4 meV more in the first or 8 meV in the second (16 after its first step), and that gain is counted. One that runs out of steps may have up to 50 meV left. The size correction (after Kumagai and Oba) uses a static permittivity of 9.1. Of the structures in PBEsol, 24 began from random places, at a charge of +2. An earlier best structure at each such charge was also relaxed further in PBEsol, towards a tolerance of 0.2 meV. Where PBEsol left other forms near the best there, the lowest few were relaxed in r²SCAN too. Last, two in PBEsol began from the best structure of a nearby charge. That stage found no clearly lower state that is counted.", "Only its likeliest places and some random ones were calculated, so a lower one may have been missed.", "A guest that takes a host atom's site, and leaves that atom between the others, can count as this defect too, but the search often misses such forms. The values aren't compared with those of the two as separate defects, which may cost less.", "Only the nearest neighbours are listed, so longer bonds may be left out.", "Every value leaves out spin–orbit coupling, which in r²SCAN narrows the host's gap by 0.02 eV (1%).", "The host was relaxed with its symmetry kept. On a coarser k-mesh that both codes took, VASP's gap with the supercell's PAW files differs from our DFT code's in HSE06 by −0.006 eV (−0.3%), and in DD-RSH-CAM by +0.008 eV (+0.3%).", "DD-RSH-CAM's share of exact exchange comes from the electronic permittivity in r²SCAN, and wasn't made self-consistent. Fitted to the screening in the random-phase approximation on r²SCAN's bands, its inverse range is 1.23 Å⁻¹.", "The search can still miss a lower structure. In 91 settled defects of a random sample, twelve further random starting structures at each charge that they held lowered the least energy at some Fermi level by over 0.1 eV in 11, in r²SCAN's first supercell. The median of those falls was 0.4 eV (17% of the gap), and the largest 1.9 eV. Counting unstable charges too, 27 of 424 states fell by over 0.1 eV. This record's search had one more round than was tested there, and how often that still misses a structure wasn't measured.", "To scale any error here, 0.1 eV is 4.7% of this crystal's gap in HSE06. The tests and other runs of ours that the methods' notes cite mostly used earlier builds of the programs."], "on r²SCAN": ["Aligned by the mean electrostatic potential, HSE06's valence-band top lies 0.39 eV below r²SCAN's, and its conduction-band bottom 0.19 eV above r²SCAN's, whose gap is 1.53 eV with the supercell's settings. Unless it is said below, a deep level stays put while those edges move, so its depth changes by that edge's shift.", "With r²SCAN, VASP also relaxed the states that are stable or nearly so in a larger supercell, of 128 atoms whose images lie 16.6 Å apart, and corrected them likewise. That changed their energies by −0.05 eV at +2. The results include those changes, while the structures are the first cell's. Any other charge takes the change of the nearest one that was repeated. Counting from the valence-band top, the first cell alone gave (+2/+1) not settled; (+1/0) not settled.", "The level (+2/+1) isn't given: a further electron may well be held like the one before it, but this method can't show how deeply. It isn't known whether the defect can turn negative.", "At a charge of +2, with five unpaired electrons and 94% of the atoms' spin on one Mn, it has 4 S at 2.44 Å.", "From its element at 0 K, whatever else that would form, it costs 0.77 eV less.", "Where Mn has a partly filled d or f shell, its levels are less sure, since r²SCAN misplaces such a shell.", "These further numbers aren't settled. By r²SCAN's own states, at +3, +2 and +1, (+2/+1) lies 0.41 eV inside the conduction band.", "Whether a charge more negative than +1 is stable isn't known, since that turns on an energy that this method can't give.", "These numbers aren't settled, and are only for information. With the Fermi level at the valence-band top, the formation energy came out at 0.01 eV or less at a charge of +1 and 2.09 eV or less at 0. A bound isn't a run's energy, but that of the next charge with a weakly bound carrier added.", "With the Fermi level less than 1.00 eV above the valence-band top its energy is below zero, so it would form until it had pushed the Fermi level back.", "The chemical potentials rest on energies at 0 K in r²SCAN, by our DFT code, of the elements, the host and any competing phases, each relaxed within its symmetry and searched for lower magnetic states in small cells. Those phases were picked from lists of known and predicted crystals by earlier calculations and learned potentials' estimates, so one may have been missed. Unmeasured cells that seem to be only the host with a little of the guest weren't counted."], "on HSE06": ["Our DFT code then relaxed the perfect cell and two of the defect's structures in HSE06, on the same lattice. The perfect cell's atoms hardly moved. The valence-band top is the perfect cell's highest level, moved by HSE06's step from its k-point to the true top, and the gap of 2.1 eV is HSE06's by our DFT code.", "At each structure's end our DFT code searched for a lower electronic state, with the net spin free. The atoms were held in that search, so it can miss a state that is lower only once they have moved. For the states that count it found none more than 0.03 eV lower.", "With r²SCAN, VASP also relaxed the states that are stable or nearly so in a larger supercell, of 128 atoms whose images lie 16.6 Å apart, and corrected them likewise. That changed their energies by −0.05 eV at +2. HSE06 wasn't run in that cell, and its energies at those charges are given the same changes. Any other charge takes the change of the nearest one that was repeated.", "As the Fermi level rises through the gap, the defect's charge seems to go from +2 to +1, then 0. (+2/+1) isn't settled: at a charge of +1, a further electron may well be held like the one before it, but this method can't show by how much. (+1/0) isn't settled: at a charge of +1, a further electron may well be held like the one before it, but this method can't show by how much. It isn't known whether the defect can turn negative.", "Counting from the valence-band top, the study from r²SCAN's energies, in the same gap, has (+2/+1) not settled; (+1/0) not settled. Not all of that study's levels are settled.", "At a charge of +2, with five unpaired electrons and 89% of the atoms' spin on one Mn, it has 4 S at 2.44 Å.", "The defect's own relaxation in HSE06 gained 0.00 eV at +2 and 0.02 eV at +1.", "Where Mn has a partly filled d or f shell, its levels are less sure, since its starting structures and spins come from semilocal functionals, and a hybrid too can misplace such a shell.", "These further numbers aren't settled. By HSE06's own states, at +2 and +1, (+2/+1) lies 0.72 eV inside the conduction band."], "on DD-RSH-CAM": ["Our DFT code then relaxed the perfect cell and two of the defect's structures in DD-RSH-CAM, on the same lattice. The perfect cell's atoms hardly moved. The valence-band top is the perfect cell's highest level, moved by DD-RSH-CAM's step from its k-point to the true top, and the gap of 2.7 eV is DD-RSH-CAM's by our DFT code. DD-RSH-CAM's share of exact exchange falls from 100% at short range to 18% at long range, which is the inverse of the crystal's electronic permittivity, and is half way between at 0.4 Å.", "At each structure's end our DFT code searched for a lower electronic state, with the net spin free. The atoms were held in that search, so it can miss a state that is lower only once they have moved. For the states that count it found none more than 0.03 eV lower.", "With r²SCAN, VASP also relaxed the states that are stable or nearly so in a larger supercell, of 128 atoms whose images lie 16.6 Å apart, and corrected them likewise. That changed their energies by −0.05 eV at +2. DD-RSH-CAM wasn't run in that cell, and its energies at those charges are given the same changes. Any other charge takes the change of the nearest one that was repeated.", "As the Fermi level rises through the gap, the defect's charge seems to go from +2 to +1, then 0. (+2/+1) isn't settled: at a charge of +1, a further electron may well be held like the one before it, but this method can't show by how much. (+1/0) isn't settled: at a charge of +1, a further electron may well be held like the one before it, but this method can't show by how much. It isn't known whether the defect can turn negative.", "Counting from the valence-band top, the study from r²SCAN's energies, in HSE06's gap of 2.1 eV, has (+2/+1) not settled; (+1/0) not settled. Not all of that study's levels are settled.", "At a charge of +2, with five unpaired electrons and 92% of the atoms' spin on one Mn, it has 4 S at 2.46 Å.", "The defect's own relaxation in DD-RSH-CAM gained 0.01 eV at +2 and 0.11 eV at +1.", "Where Mn has a partly filled d or f shell, its levels are less sure, since its starting structures and spins come from semilocal functionals, and a hybrid too can misplace such a shell.", "These further numbers aren't settled. By DD-RSH-CAM's own states, at +2 and +1, (+2/+1) lies 0.97 eV inside the conduction band."]}, "run_times": ["HSE06 single point, with a search for lower states, in our DFT code (54 atoms): 572 s on 8 vCPUs (Intel Xeon).", "HSE06 relaxation, with a search for lower states, in our DFT code, 3 runs (54 to 55 atoms): 204 to 517 s each on 8 vCPUs (AMD EPYC, Intel Xeon).", "HSE06 band edges of the host in our DFT code (2 atoms): 31 s on 16 vCPUs (Intel Xeon).", "DD-RSH-CAM single point, with a search for lower states, in our DFT code (54 atoms): 390 s on 8 vCPUs (AMD EPYC).", "DD-RSH-CAM relaxation, with a search for lower states, in our DFT code, 3 runs (54 to 55 atoms): 196 to 1,693 s each on 8 vCPUs (AMD EPYC, Intel Xeon).", "DD-RSH-CAM band edges of the host in our DFT code (2 atoms): 38 s on 16 vCPUs (Intel Xeon).", "HSE06 single point of a reference in our DFT code (29 atoms): 716 s on 8 vCPUs (AMD EPYC).", "r²SCAN single point, with a search for lower states, in our DFT code, 2 runs (54 to 55 atoms): 46 to 87 s each on 8 vCPUs (AMD EPYC).", "r²SCAN single point of a reference in our DFT code (29 atoms): 75 s on 8 vCPUs (AMD EPYC)."]}